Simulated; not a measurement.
{"formula": "BaCa2Mg2Sn2", "space_group": "R-3m", "property": "plasma frequency and Fermi velocity", "method": {"name": "r²SCAN", "program": "The DFT code and BoltzTraP2 26.3.1", "known_error": "In our tests on 28 metals, its plasma frequencies missed the measured ones by 13% in the median and were mostly too high, most of all in the magnets Fe and FeSn, at 1.7 and 2.6 times the measured."}, "notes": ["BoltzTraP2 interpolated the bands from 132 irreducible k-points. The sums over the Fermi surface are at 300 K, without spin–orbit coupling. The plasma frequency is Drude's, unscreened. All electrons are taken to have one mean free path λ, which isn't calculated. Correlations that make electrons heavier are left out."], "values": {"plasma_frequency_eV": 1.98, "rms_fermi_velocity_1e5_m_per_s": 4.95, "resistivity_times_mean_free_path_1e-16_ohm_m2": 64.5, "lowest_plasma_frequency_eV": 1.65, "highest_plasma_frequency_eV": 2.13, "resistivity_times_mean_free_path_along_best_axis_1e-16_ohm_m2": 59.1, "resistivity_times_mean_free_path_along_worst_axis_1e-16_ohm_m2": 78.6}, "structure": {"cell": {"a": 5.084, "c": 29.204}, "sites": [["Ba", "3a", 0, 0, 0], ["Ca", "6c", 0, 0, 0.1384], ["Mg", "6c", 0, 0, 0.4334], ["Sn", "6c", 0, 0, 0.2526]], "relaxed_in": "r²SCAN", "starting_structure": "a calculated one from the Alexandria database"}, "ground_state": {"method": "r²SCAN", "program": "dft", "energy_above_hull_meV_per_atom": 87, "magnetic_order": "none"}, "notes_on_the_results": {"notes": ["The plasma frequency is 2.13 eV in the ab plane and 1.65 along c, with a root mean square of 1.98. On their own k-mesh, these sums have 0.19 states per eV and atom at the Fermi level.", "The resistivity times λ is 59.1 × 10⁻¹⁶ Ω m² in the ab plane and 78.6 along c, with a harmonic mean of 64.5."]}, "run_times": {"this_property": ["r²SCAN single point with band energies (7 atoms, 256 k-points, bands at 48 k-points): 14 s on 4 vCPUs (AMD EPYC).", "r²SCAN single point with band energies, 2 runs (7 atoms, 256 k-points): 8 s (bands at 132 k-points) and 11 s (bands at 320 k-points) on 16 vCPUs (AMD EPYC).", "BoltzTraP2, band interpolation and Boltzmann transport, 2 runs (7 atoms): 2 s (2 bands, 48 irreducible k-points) and 3 s (3 bands, 132 irreducible k-points) on 4 vCPUs (Intel Xeon).", "Together these used 6.3 vCPU-minutes."]}}